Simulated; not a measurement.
{"subject": "Diffusion of one Mn adatom on monolayer MoS₂", "series": ["Adatoms on monolayer MoS₂, in which the adatom changes", "Mn adatoms on free-standing monolayers, in which the monolayer changes"], "substrate": "The cell has Mo₁₆S₃₂ and one adatom, in 12.69 × 12.69 Å at 60°, and is 18.6 Å high. The sheet is free-standing, with no atom held, and its unstrained r²SCAN+rVV10 lattice constant is 3.172 Å. The clean slab was relaxed in each semilocal method, also from one random shake, which found nothing lower by over 0.02 eV.", "method": {"r²SCAN+rVV10": "Plane-wave PAW in the DFT code, with a cutoff of 510 eV (the middle of a smooth one), 2 × 2 k-points centred on Γ, Gaussian smearing of 0.01 eV extrapolated to zero, and a dipole correction. Spin is collinear, with a free moment. Each site and saddle is converged to 0.03 eV/Å on DFT's own forces, and each saddle's DFT curvature along its path is negative or nearly zero, unless a doubt says otherwise. Forces had an SCF tolerance of 1e-6 eV an atom, which is looser than the default. Each energy had the default, and the program's search for lower electronic states.", "rev-vdW-DF2": "Converged in the same way at its own lattice constant (-0.1%), with a cutoff of 420 eV. r²SCAN+rVV10's points didn't give its barriers, so it had a search of its own, from those paths.", "PBEsol": "Converged in the same way at its own lattice constant (-1.0%), with a cutoff of 420 eV. r²SCAN+rVV10's points didn't give its barriers, so it had a search of its own, from those paths.", "HSE06+D3(BJ)": "Single points on r²SCAN+rVV10's structures, at 420 eV, with the search for lower electronic states. D3 has its published weights, under which its coefficients can jump along a path, so the barriers are HSE06's without it. Only each route's highest saddle was repeated.", "search": "The learned potential PET-OMat-S v1.0.0, corrected to this case's 49 r²SCAN+rVV10 points, proposed the structures. From 6 unlike places it found 3 sites and traced 3 paths between sites. Exchange with the surface's atoms isn't covered. Every energy here is DFT's, but which sites a saddle joins, and the stability of each point in other directions, rest on that corrected potential.", "left_out": "The energies have no zero-point or thermal part, and no spin–orbit coupling. The cell is neutral, and the surface has no defects but those named."}, "known_errors": ["Against 87 measured barriers on flat faces, mostly of metals, r²SCAN+rVV10's median error is 26% (0.08 eV), more often too high than too low, which misses our mark of 20%. Between cases that share an adatom or a substrate and differ by over 0.1 eV, it has the right order in 169 of 186 pairs, with a mean error of 47% of the mean difference. The measurements have errors too, and those of different laboratories sometimes differ severalfold. Only 9 of them aren't on metals (Ge(001), Si(001), TiO2(110), graphene), and there the median error is 31% (0.09 eV), or 26% in PBEsol.", "Against 26 measured adsorption energies of metal atoms, nearly all on metals, r²SCAN+rVV10's median error is 26% (0.53 eV; always guessing the measured median gives 15%), and it binds too strongly in 21. That misses our mark of 10%.", "A harder search from other starts, begun on another potential, was made for 10 random cases of this sort. It changed 1 of 8 barriers by over 0.03 eV (+0.03 eV), and 1 more had a value in only one of the searches. Rearranged structures are only met by chance, and it met one over 0.1 eV below the usual search's lowest in none of those cases. In one its lowest site was 0.4 eV (15%) higher.", "In 5 random cases on sheets, a wider cell changed barriers by a mean of 0.01 eV (2% of their mean size) and at most 0.02 eV, and adsorption energies by a mean of 0.03 eV (1% of their mean size) and at most 0.08 eV. In 1 case the larger cell gave no barrier."], "meanings": "An adsorption energy is from the clean slab and the free atom, and is negative where the atom binds. A barrier for hopping is the highest saddle on the lowest route that was found from the adatom's lowest site to a copy of it, less that site's energy. A structure counts as rearranged, and not as a site, if an atom of the slab has left its place, or if the adatom lies over 2 Å below where it would touch the slab from above (by covalent radii).", "doubts": ["Some of these results are doubtful; see the notes after them."], "energies_eV": {"barrier for hopping, in the easiest direction": {"r²SCAN+rVV10": 0.216, "rev-vdW-DF2": 0.453, "PBEsol": 0.654, "HSE06": 0.185}, "adsorption energy": {"r²SCAN+rVV10": -1.05, "rev-vdW-DF2": -1.152, "PBEsol": -1.659, "HSE06+D3(BJ)": -0.914}}, "agreement_between_methods": ["The barrier for hopping spans 0.469 eV among these 4 methods, or 124% of their mean size.", "The adsorption energy spans 0.745 eV among these 4 methods, or 62% of their mean size.", "They agree on the sign of each energy that more than one of them gives."], "rates_per_second": {"about": "At 25, 100, 250 and 400 °C, for crossing one copy of that saddle from the site that its barrier counts from, by transition-state theory with no tunnelling or recrossing. Every method takes r²SCAN+rVV10's prefactors, which treat the adatom alone, on a held slab, as a quantum harmonic oscillator. The prefactors haven't been checked against measurements, and an error of 0.1 eV in a barrier changes a rate 49-fold at 25 °C and 5.6-fold at 400 °C.", "hopping, in the easiest direction": {"prefactor": "4.3e12, 4.3e12, 4.3e12, 4.3e12 (from vibrations of 3.6, 3.7 and 3.7 THz at the site, and 2.9 and 4.0 THz across the saddle)", "r²SCAN+rVV10": "9.7e8, 5.2e9, 3.6e10, 1.0e11", "rev-vdW-DF2": "9.5e4, 3.3e6, 1.9e8, 1.7e9", "PBEsol": "3.8e1, 6.3e3, 2.1e6, 5.4e7", "HSE06": "3.2e9, 1.4e10, 7.1e10, 1.8e11", "fastest_over_slowest": "8.5e7, 2.2e6, 3.3e4, 3.2e3"}}, "routes_in_r²SCAN+rVV10": {"barrier for hopping, in the easiest direction": "Routes of this height span the whole plane. On the corrected potential one of them has 2 moves, of 1.8 and 1.9 Å, and advances by (1.6, 2.8) Å."}, "sites_and_saddles_in_r²SCAN+rVV10": {"lowest site": {"place": "the site above Mo", "nearest_neighbours_A": "1 S at 2.48, 2 S at 2.49, 1 Mo at 3.17", "height_over_the_clean_slab's_outermost_atom_A": 1.66, "most_displaced_atom_of_the_slab": "S, by 0.07 Å", "adatom's_Bader_charge_e": 0.77, "adatom's_Hirshfeld_moment_muB": 5.22, "cell's_moment_muB": 5.0, "highest_filled_and_lowest_empty_level_at_the_sampled_k_points_from_the_vacuum_eV": {"r²SCAN+rVV10": [-4.06, -3.94], "HSE06+D3(BJ)": [-4.21, -3.71]}, "atoms_around_the_adatom_A": "Mn 0.00 0.00 0.00; S 0.00 -1.88 -1.63; S -1.63 0.95 -1.62; S 1.63 0.95 -1.62; Mo 0.00 0.00 -3.17; S -3.19 -1.84 -1.65; S 3.20 -1.84 -1.66; S 0.00 3.70 -1.65"}, "saddle of the hop": {"energy_over_the_lowest_site_eV": 0.216, "place": "0.8 Å from a hexagon's centre", "nearest_neighbours_A": "1 S at 2.50, 1 S at 2.53", "height_over_the_clean_slab's_outermost_atom_A": 1.97, "most_displaced_atom_of_the_slab": "S, by 0.04 Å", "adatom's_Bader_charge_e": 0.69, "adatom's_Hirshfeld_moment_muB": 5.33, "cell's_moment_muB": 5.0, "highest_filled_and_lowest_empty_level_at_the_sampled_k_points_from_the_vacuum_eV": {"r²SCAN+rVV10": [-4.02, -3.86], "HSE06+D3(BJ)": [-4.12, -3.66]}, "adatom's_rough_share_of_the_motion_along_the_path": 0.96, "atoms_around_the_adatom_A": "Mn 0.00 0.00 0.00; S -1.57 -0.08 -1.94; S 1.59 -0.09 -1.96; S 0.01 2.62 -1.94; S 0.00 -2.87 -1.96; Mo 0.01 -1.02 -3.52"}, "other site 1": {"energy_over_the_lowest_site_eV": 0.13, "place": "a hexagon's centre", "nearest_neighbours_A": "3 S at 2.61", "height_over_the_clean_slab's_outermost_atom_A": 1.91, "most_displaced_atom_of_the_slab": "S, by 0.05 Å", "adatom's_Bader_charge_e": 0.73, "adatom's_Hirshfeld_moment_muB": 5.33, "cell's_moment_muB": 5.0, "highest_filled_and_lowest_empty_level_at_the_sampled_k_points_from_the_vacuum_eV": {"r²SCAN+rVV10": [-4.02, -3.86]}, "atoms_around_the_adatom_A": "Mn 0.00 0.00 0.00; S 1.57 -0.90 -1.87; S -1.57 -0.90 -1.87; S 0.00 1.82 -1.87; Mo 0.00 -1.83 -3.45; Mo 1.58 0.92 -3.45; Mo -1.59 0.92 -3.45; S 0.00 -3.67 -1.91; S 3.18 1.84 -1.91; S -3.19 1.84 -1.91"}, "other site 2": {"energy_over_the_lowest_site_eV": 0.133, "place": "a hexagon's centre", "nearest_neighbours_A": "3 S at 2.17", "height_over_the_clean_slab's_outermost_atom_A": 1.03, "most_displaced_atom_of_the_slab": "S, by 0.18 Å", "adatom's_Bader_charge_e": 0.96, "adatom's_Hirshfeld_moment_muB": 3.5, "cell's_moment_muB": 3.0, "highest_filled_and_lowest_empty_level_at_the_sampled_k_points_from_the_vacuum_eV": {"r²SCAN+rVV10": [-4.48, -3.9]}, "atoms_around_the_adatom_A": "Mn 0.00 0.00 0.00; S 0.00 1.97 -0.91; S -1.70 -0.98 -0.91; S 1.70 -0.98 -0.91; Mo 1.58 0.91 -2.53; Mo 0.00 -1.83 -2.53; Mo -1.58 0.91 -2.53; S 3.19 1.85 -1.03; S 0.00 -3.69 -1.03; S -3.20 1.85 -1.02"}}, "in_the_other_searches": {"rev-vdW-DF2": {"lowest site": {"place": "a hexagon's centre", "nearest_neighbours_A": "3 S at 2.14, 3 Mo at 3.07", "size_of_the_adatom's_moment_muB": 3.05}, "saddle of the easiest hop": {"place": "0.7 Å from a hexagon's centre", "nearest_neighbours_A": "2 S at 2.50", "size_of_the_adatom's_moment_muB": 4.94}}, "PBEsol": {"lowest site": {"place": "a hexagon's centre", "nearest_neighbours_A": "3 S at 2.11, 3 Mo at 3.01", "size_of_the_adatom's_moment_muB": 2.92}, "saddle of the easiest hop": {"place": "0.8 Å from a hexagon's centre", "nearest_neighbours_A": "2 S at 2.23, 1 S at 2.98, 1 Mo at 3.14", "size_of_the_adatom's_moment_muB": 4.42}}}, "clean_surface": {"band_edges_on_a_Γ_centred_3x3_mesh_from_the_vacuum_eV": {"r²SCAN+rVV10": [-6.16, -4.39], "HSE06+D3(BJ)": [-6.38, -4.23]}, "the_same_at_the_k_points_of_the_adatom's_runs,_which_can_miss_the_edges": {"r²SCAN+rVV10": [-6.16, -4.2], "HSE06+D3(BJ)": [-6.42, -4.01]}}, "free_atom": {"moment_muB": {"r²SCAN+rVV10": 5.0, "rev-vdW-DF2": 5.0, "PBEsol": 5.0, "HSE06+D3(BJ)": 5.0}}, "notes_on_the_results": {"doubts": ["In rev-vdW-DF2 and PBEsol the spin differs between a site and its saddle. The barrier assumes that it changes freely, and a crossing of the two states elsewhere on the path could lie higher.", "The methods give the adatom unlike spins at its lowest site, with 5.2 μB in r²SCAN+rVV10, 3.0 μB in rev-vdW-DF2, 2.9 μB in PBEsol and 5.3 μB in HSE06+D3(BJ)."]}, "run_times": ["r²SCAN+rVV10 scan of a sheet's lattice constant in the DFT code (3 atoms): 13 s on 8 vCPUs (AMD EPYC).", "r²SCAN+rVV10 relaxation of a clean slab (48 atoms): 111 s on 16 vCPUs (AMD EPYC).", "search for sites and paths on the learned potential PET-OMat-S v1.0.0 (49 atoms): 39 s on 8 vCPUs (Intel Xeon).", "r²SCAN+rVV10 single points that steer the search in the DFT code, 7 runs (49 atoms): 97 to 225 s each on 16 vCPUs (AMD EPYC, Intel Xeon).", "search for sites and paths on the learned potential PET-OMat-S v1.0.0, corrected to the DFT points so far, 10 runs (49 atoms): 115 to 325 s each on 8 vCPUs (AMD EPYC, Intel Xeon).", "r²SCAN+rVV10 points that settle a minimum, and its search for lower states, in the DFT code, 4 runs (49 atoms): 235 to 564 s each on 16 vCPUs (AMD EPYC, Intel Xeon, Intel Xeon 6975P-C).", "r²SCAN+rVV10 points that settle a saddle, and its search for lower states, in the DFT code, 2 runs (49 atoms): 261 to 433 s each on 16 vCPUs (AMD EPYC, Intel Xeon).", "r²SCAN+rVV10 single point of a clean slab, with the search for lower states, in the DFT code (48 atoms): 118 s on 16 vCPUs (AMD EPYC).", "r²SCAN+rVV10 states of a free atom in the DFT code (1 atoms): 39 s on 8 vCPUs (AMD EPYC).", "r²SCAN+rVV10 single point of a clean slab, for its band edges, in the DFT code (48 atoms): 6 s on one H200.", "r²SCAN+rVV10 single points for the adatom's vibrations in the DFT code, 2 runs (49 atoms): 221 to 272 s each on 16 vCPUs (AMD EPYC, Intel Xeon).", "rev-vdW-DF2 scan of a sheet's lattice constant in the DFT code (3 atoms): 16 s on 8 vCPUs (AMD EPYC).", "rev-vdW-DF2 relaxation of a clean slab, 2 runs (48 atoms): 12 to 43 s each on 16 vCPUs (AMD EPYC).", "rev-vdW-DF2 single point of a clean slab, with the search for lower states, in the DFT code (48 atoms): 37 s on 16 vCPUs (AMD EPYC).", "rev-vdW-DF2 states of a free atom in the DFT code (1 atoms): 22 s on 8 vCPUs (AMD EPYC).", "rev-vdW-DF2 points that settle a minimum, and its search for lower states, in the DFT code, 3 runs (49 atoms): 128 to 370 s each on 16 vCPUs (Intel Xeon, Intel Xeon 6975P-C).", "rev-vdW-DF2 points that settle a saddle, and its search for lower states, in the DFT code (49 atoms): 356 s on 16 vCPUs (Intel Xeon).", "rev-vdW-DF2 single points that steer the search in the DFT code, 2 runs (49 atoms): 165 to 194 s each on 16 vCPUs (Intel Xeon).", "PBEsol scan of a sheet's lattice constant in the DFT code (3 atoms): 12 s on 8 vCPUs (AMD EPYC).", "PBEsol relaxation of a clean slab, 2 runs (48 atoms): 7 to 41 s each on 16 vCPUs (AMD EPYC).", "PBEsol single point of a clean slab, with the search for lower states, in the DFT code (48 atoms): 29 s on 16 vCPUs (AMD EPYC).", "PBEsol states of a free atom in the DFT code (1 atoms): 10 s on 8 vCPUs (AMD EPYC).", "PBEsol points that settle a minimum, and its search for lower states, in the DFT code, 3 runs (49 atoms): 306 to 918 s each on 16 vCPUs (AMD EPYC, Intel Xeon).", "PBEsol points that settle a saddle, and its search for lower states, in the DFT code, 2 runs (49 atoms): 151 to 157 s each on 16 vCPUs (Intel Xeon).", "PBEsol single points that steer the search in the DFT code, 3 runs (49 atoms): 60 to 145 s each on 16 vCPUs (AMD EPYC, Intel Xeon, Intel Xeon 6975P-C).", "HSE06+D3(BJ) single point of a clean slab, with the search for lower states, in the DFT code (48 atoms): 26 s on one H100.", "HSE06+D3(BJ) states of a free atom in the DFT code (1 atoms): 39 s on 8 vCPUs (Intel Xeon).", "HSE06+D3(BJ) single point of a clean slab, for its band edges, in the DFT code (48 atoms): 9 s on one H100.", "HSE06+D3(BJ) single points, with the search for lower states, in the DFT code (49 atoms): 1,452 s on 32 vCPUs (Intel Xeon)."]}